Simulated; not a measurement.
{"formula": "Ca2Sc3Pt4", "space_group": "P2_1/c", "property": "plasma frequency and Fermi velocity", "method": {"name": "r²SCAN", "program": "The DFT code and BoltzTraP2 26.3.1", "known_error": "In our tests on 28 metals, its plasma frequencies missed the measured ones by 13% in the median and were mostly too high, most of all in the magnets Fe and FeSn, at 1.7 and 2.6 times the measured."}, "notes": ["BoltzTraP2 interpolated the bands from 3248 irreducible k-points. The sums over the Fermi surface are at 300 K, without spin–orbit coupling. The plasma frequency is Drude's, unscreened. All electrons are taken to have one mean free path λ, which isn't calculated. Correlations that make electrons heavier are left out."], "structure": {"cell": {"a": 7.388, "b": 7.375, "c": 7.354, "beta": 110.92}, "sites": [["Ca", "4e", 0.3098, 0.1722, 0.4354], ["Sc", "2a", 0, 0, 0], ["Sc", "4e", 0.2515, 0.6648, 0.2507], ["Pt", "4e", 0.0069, 0.6363, 0.8693], ["Pt", "4e", 0.4052, 0.5473, 0.6313]], "relaxed_in": "r²SCAN", "starting_structure": "a calculated one from the Alexandria database"}, "values": {"plasma_frequency_eV": 2.54, "rms_fermi_velocity_1e5_m_per_s": 3.1, "resistivity_times_mean_free_path_1e-16_ohm_m2": 25.5, "lowest_plasma_frequency_eV": 2.02, "highest_plasma_frequency_eV": 2.87, "resistivity_times_mean_free_path_along_best_axis_1e-16_ohm_m2": 20.7, "resistivity_times_mean_free_path_along_worst_axis_1e-16_ohm_m2": 39.9}, "ground_state": {"method": "r²SCAN", "program": "dft", "energy_above_hull_meV_per_atom": 0, "magnetic_order": "none"}, "notes_on_the_results": {"notes": ["The plasma frequency is 2.87 eV along b, 2.64 at 12° from a and 2.02 at 12° from the normal to the ab plane, with a root mean square of 2.54. On their own k-mesh, these sums have 0.53 states per eV and atom at the Fermi level.", "The resistivity times λ is 20.7 × 10⁻¹⁶ Ω m² along b, 22.7 at 12° from a and 39.9 at 12° from the normal to the ab plane, with a harmonic mean of 25.5."]}, "run_times": {"this_property": ["r²SCAN single point with band energies, 14 runs (18 atoms, 128 k-points): from 26 s (bands at 175 k-points) to 2.1 min (bands at 605 k-points) on 16 vCPUs, summing to 16 min.", "BoltzTraP2, band interpolation and Boltzmann transport, 4 runs (18 atoms, 7 bands): from 2 s (65 irreducible k-points) to 5 s (1,210 irreducible k-points) on 4 vCPUs (Intel Xeon), summing to 12 s.", "BoltzTraP2, band interpolation and Boltzmann transport (18 atoms, 7 bands, 3,248 irreducible k-points): 26 s on 32 vCPUs (Intel Xeon).", "Together these used 4.5 vCPU-hours."]}}